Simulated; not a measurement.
{"formula": "BaMnPdAs2", "space_group": "I-4m2", "property": "orbital make-up of the electronic states", "method": {"name": "r²SCAN, with Löwdin's projections of the states", "program": "our DFT code", "known_error": "In our tests on 61 crystals, our DFT code and VASP agreed within 0.05 eV on a centre and 1 point on a share nine times in ten, but another choice of orbitals often changes a share by 10 to 60% of itself, and typically moves a centre by 0.1 eV, or by 0.3 for an early metal's d and 0.7 for a metal's p."}, "notes": ["Our DFT code projects the states on free atoms' orbitals, made orthogonal by Löwdin's method, and our own script averages over energy, so counts and shares are approximate.", "A shell's centre is the mean energy of the middle 80% of its filled states, over all its element's atoms, and its marks are the means around their 10% and 90% points. Its count includes its share of the bonds, so a formally empty shell has one too.", "Energies are from the Fermi level, and states are counted down to −12 eV, or −17 for Ba 5p, As 4s and As 4p. A shell may have gaps between its marks, so its centre is a mean and needn't be a level. Weight in a distant band can pull a mark far out, and the centre too.", "Densities of states are of both spins, and are converged to about 5%, except beside narrow peaks and in dips. Those at the Fermi level are averaged over about 0.1 eV, so beside a steep edge they take in its tail.", "The rest of the states lies in shells that aren't named, such as most elements' outer s, or in no orbital, as between the atoms. Most metals' empty p shells aren't projected on, so their neighbours' counts and shares take in part of that weight.", "The empty d shell of Ba is projected on for the shares, and not for the counts.", "The d shell of Ba is wide enough to take in part of the neighbours' states, so its weight at the Fermi level can be too high.", "These states are calculated without spin–orbit coupling, which would split Ba 5p.", "The remaining notes are on the crystal's structure and ground state.", "r²SCAN can give a metal moments that are too large, or that the real one lacks, and can choose the wrong order."], "caution": "The crystal's structure or ground state is in some doubt; see the notes after the results.", "structure": {"cell": {"a": 4.244, "c": 12.549}, "sites": [["Ba", "2a", 0, 0, 0], ["Mn", "2c", 0, 0.5, 0.25], ["Pd", "2d", 0, 0.5, 0.75], ["As", "4e", 0, 0, 0.3596]], "relaxed_in": "r²SCAN", "starting_structure": "a calculated one from the Alexandria database"}, "values": {"filled_shells": {"Ba 5p": {"electrons_per_atom": 6.0, "centre_eV": -13.8, "lower_mark_eV": -14.1, "upper_mark_eV": -13.1}, "Mn 3d": {"electrons_per_atom": 5.5, "centre_eV": -3.17, "lower_mark_eV": -4.6, "upper_mark_eV": -1.2}, "Pd 4d": {"electrons_per_atom": 9.3, "centre_eV": -3.28, "lower_mark_eV": -4.8, "upper_mark_eV": -1.2}, "As 4s": {"electrons_per_atom": 1.7, "centre_eV": -11.13, "lower_mark_eV": -11.9, "upper_mark_eV": -6.8}, "As 4p": {"electrons_per_atom": 4.2, "centre_eV": -3.1, "lower_mark_eV": -5.0, "upper_mark_eV": -0.6}}, "states_at_the_fermi_level_per_eV_per_atom": 0.45, "mean_states_per_eV_per_atom_in_ranges_from_the_fermi_level": {"−1.5 to 0 eV": 0.56, "−0.3 to 0 eV": 0.57, "0 to 0.3 eV": 0.38, "0 to 1.5 eV": 0.46}, "shares_at_the_fermi_level_percent": {"As 4p": 46, "Pd 4d": 20, "Mn 3d": 16, "Ba 5d": 12, "As 4s": 1, "the rest": 5}, "states_at_the_fermi_level_per_eV_per_atom_of_its_element": {"Ba 5d": 0.27, "Mn 3d": 0.35, "Pd 4d": 0.46, "As 4s": 0.016, "As 4p": 0.52}}, "ground_state": {"method": "r²SCAN", "program": "our DFT code", "energy_above_hull_meV_per_atom": 48, "magnetic_order": "antiferromagnetic"}, "notes_on_the_results": {"notes": ["Within 1.5 eV of the Fermi level the density of states, per eV and atom and averaged over about 0.1 eV, is highest (0.89) at +1.30 eV. Within 1.5 eV of the Fermi level it is lowest (0.24) at +0.85 eV.", "The remaining notes are on the crystal's structure and ground state.", "In its magnetic order, a distortion shifts atoms by up to 0.03 Å, which is averaged out in the structure that is given."]}, "run_times": {"this_property": ["Our DFT code, r²SCAN single point with density of states, 2 runs (20 atoms, 243 k-points, 768-point k-mesh for the density of states, spin-polarised): 2.7 to 2.9 min each on 16 vCPUs (AMD EPYC).", "Of these, the runs added for the analysis of the shells (methods run: r²SCAN) used 46 vCPU-minutes.", "Of these, the runs added for the analysis of the Fermi level (methods run: r²SCAN) used 43 vCPU-minutes.", "A calculation may also rest on runs that weren't added for it."]}}